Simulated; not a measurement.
{"material": "amorphous Sb₃₃Te₃₅Se₃₂", "nominal_atomic_percent": {"Sb": 33.0, "Se": 32.0, "Te": 35.0}, "how_its_cells_were_made": "A learned potential (a NEP) cooled 6 melts of about 100 atoms (starting temperature 1200 K) at 0.7 K/ps, under 0.3 GPa, and another, PET-MAD, annealed them. VASP, in r²SCAN+rVV10 without spin, then relaxed each glass's atoms and volume at 0 K. The melts were cooled under a load, which was chosen to bring six trial glasses near their measured densities. So fast a quench leaves more disorder than a real glass has, and the composition may really crystallise or unmix.", "cell": "Number 2 of 6. One cell's values scatter about the glass's.", "atoms_in_the_cell": {"Sb": 34, "Se": 33, "Te": 36}, "structure": {"method": "A learned potential's quench, last relaxed in r²SCAN+rVV10 by our DFT code.", "cubic_cell_side_angstrom": 15.008, "positions_angstrom": {"Sb": [[5.48, 7.31, 14.85], [10.13, 6.67, 3.38], [0.56, 14.63, 8.91], [5.01, 14.03, 11.91], [5.9, 11.95, 8.64], [1.55, 3.61, 9.05], [11.33, 10.29, 14.22], [14.61, 7.4, 10.26], [1.76, 5.45, 3.87], [2.62, 2.21, 2.11], [13.87, 9.04, 2.19], [7.41, 14.89, 5.06], [6.25, 2.2, 8.09], [9.71, 2.53, 2.72], [13.3, 13.77, 13.92], [11.62, 1.0, 5.84], [4.71, 5.27, 11.57], [4.34, 10.27, 12.34], [6.09, 6.12, 3.66], [14.14, 8.38, 6.3], [0.67, 10.52, 13.48], [13.52, 6.74, 13.89], [1.65, 1.8, 12.58], [8.51, 11.16, 11.57], [12.77, 3.57, 10.75], [8.31, 6.89, 7.2], [11.78, 3.27, 14.46], [2.07, 10.13, 8.13], [10.06, 12.09, 7.45], [2.82, 13.3, 6.07], [12.75, 11.6, 10.49], [7.92, 4.25, 13.86], [7.48, 9.78, 3.96], [13.76, 2.41, 3.04]], "Se": [[11.16, 12.76, 12.72], [14.42, 1.99, 8.86], [3.0, 11.24, 14.48], [2.31, 4.7, 1.45], [3.29, 14.11, 3.63], [1.8, 8.27, 6.34], [14.18, 11.65, 0.33], [9.19, 9.23, 13.17], [11.85, 7.86, 0.61], [9.92, 14.83, 4.13], [1.21, 4.28, 11.52], [10.48, 10.42, 9.41], [12.9, 1.71, 12.58], [6.11, 8.0, 5.47], [11.6, 1.36, 1.25], [9.44, 10.85, 1.77], [13.93, 4.47, 0.2], [2.37, 8.44, 10.18], [4.89, 14.39, 7.11], [8.35, 1.84, 6.71], [7.61, 11.68, 6.62], [14.11, 9.61, 8.98], [11.84, 3.39, 4.85], [3.47, 12.23, 10.75], [13.48, 0.11, 4.23], [5.94, 4.8, 0.48], [4.52, 10.34, 7.17], [1.18, 0.22, 6.48], [9.99, 4.88, 1.43], [1.05, 3.04, 4.56], [8.02, 7.81, 2.23], [12.95, 9.37, 12.37], [8.78, 13.97, 8.99]], "Te": [[6.2, 1.99, 3.4], [1.46, 10.44, 3.61], [1.3, 13.0, 2.34], [7.17, 6.54, 12.21], [10.95, 5.77, 8.02], [14.41, 11.14, 5.41], [3.42, 14.39, 14.23], [7.63, 1.56, 0.92], [0.42, 0.88, 0.97], [11.43, 7.3, 10.29], [12.97, 13.48, 8.17], [6.99, 2.28, 11.94], [10.48, 2.78, 9.23], [6.78, 4.96, 8.74], [4.01, 7.78, 2.32], [3.21, 1.14, 10.31], [4.14, 5.13, 5.73], [11.45, 10.92, 3.56], [8.86, 0.42, 12.71], [3.91, 2.19, 14.31], [14.6, 5.59, 8.08], [3.14, 6.76, 13.34], [6.31, 13.3, 2.43], [10.95, 5.42, 12.34], [6.78, 9.52, 10.07], [0.77, 8.05, 0.3], [6.36, 11.89, 13.53], [10.56, 0.14, 10.37], [13.76, 6.73, 3.86], [8.77, 13.26, 1.13], [5.29, 10.56, 2.33], [0.17, 13.22, 11.99], [4.16, 6.64, 9.17], [4.31, 2.35, 6.01], [8.64, 4.99, 5.16], [10.64, 9.35, 5.7]]}}, "density": {"method": "The volume that VASP's r²SCAN+rVV10 gave after the learned potential's quench.", "known_error": "It was about 4% under the measured density in 32 chalcogenide glasses and films.", "g_per_cm3": 5.57}, "thermal_conductivity": {"method": "Calculated by the harmonic theory of Allen and Feldman, in r²SCAN+rVV10 without spin, by our plane-wave PAW DFT code. That relaxed the cell's atoms again at its volume, to 0.003 eV/Å, and found its force constants by perturbation theory, at 300 eV and Γ. They were interpolated to 4×4×4 wavevectors, with the long-ranged forces of the Born charges. A mode's diffusivity sums its couplings to the others by the heat flux, and we gave that sum's delta function a Gaussian's standard deviation of 0.28 meV, which is four spacings of the lower half of the modes. The modes have Bose–Einstein statistics, and the structure is frozen at every temperature. Anharmonicity, the long free paths of sound waves, any electrons' heat and a film's interfaces are left out.", "known_error": "It usually reads low, and it failed its check on changes. For about 35 chalcogenide glasses and films at room temperature, it gave a median of about 0.75 of the measured value, and 0.6 to 1.15 for eight in ten. Most bulk selenides read about 0.7, as did Ge₂Sb₂Te₅, the best-measured film, while one laboratory's films and two Te-rich glasses mostly read high. It followed the changes among bulk Ge–Ga–Se glasses, but among like tellurides it did worse than assuming none. Other temperatures are unchecked, and many such glasses soften or crystallise below 600 K.", "cautions": ["Some of these results are doubtful; see the notes after them."], "at_300_k_w_per_m_k": 0.182, "along_x_y_and_z_at_300_k_w_per_m_k": [0.187, 0.19, 0.17], "by_temperature_w_per_m_k": {"100 K": 0.169, "150 K": 0.177, "200 K": 0.18, "250 K": 0.181, "300 K": 0.182, "400 K": 0.183, "500 K": 0.184, "600 K": 0.184}, "notes_on_the_results": {"cautions": ["In this cell, some interpolated modes away from Γ are imaginary, and are left out."]}}, "dielectric_response": {"method": "Perturbation theory in r²SCAN+rVV10 by our DFT code, on one shifted k-point, with the ions' part from the harmonic modes at Γ. One soft mode can dominate that part in a cell.", "known_error": "These weren't checked against measurements, and defect levels in a quenched cell's gap can inflate them. In 99 chalcogenide cells the electronic constant was a median 6% above that of a method in VASP, and the static one 9%. In this cell, the program warned that the k-points may be too few for this response.", "electronic_dielectric_constant": 16.0, "static_dielectric_constant": 50.0, "mean_born_charges_e": {"Sb": 3.69, "Se": -2.55, "Te": -1.15}}, "run_times": ["r²SCAN+rVV10 relaxation, perturbation theory with a field and Allen–Feldman sums in our DFT code (103 atoms): 3,116 s on 16 vCPUs (AMD EPYC)."]}